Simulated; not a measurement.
{"property": "adsorption energy beyond DFT", "adsorbate": "EtOH", "adsorbate_name": "ethanol", "adsorbate_formula": "C2H6O", "surface": "TiN(111), with a full layer of NH in the places of the next N", "series": ["Adsorption of water and the alcohols, ROH, on TiN(111), with a full layer of NH in the places of the next N, changing the group R", "Adsorption of ethyl compounds, EtX, on TiN(111), with a full layer of NH in the places of the next N, changing the head group X", "Adsorption of EtOH on NHx-ended nitrides, changing the nitride", "Adsorption of EtOH on TiN(111), changing how the surface is ended"], "definition": "The energy of the slab with one adsorbate, less those of the relaxed clean slab and the free adsorbate, so that a negative one means binding. It has no zero-point, thermal or spin–orbit term.", "slab": "The slab was cut from the bulk crystal, with 7 atomic layers, of which 4 are Ti. The lowest 3 are held at the bulk's places. A held layer of O covers its back. Its cell has 48 Ti, 48 N, 12 H and 12 O, and one adsorbate on one side, which is 1.08 per nm².", "structures": "A value beyond DFT is from single points on r²SCAN+rVV10's lattice and structures, and not at its own minimum. The structure with the adsorbate is the lowest found in which it stays whole, from poses that learned potentials proposed. No atom of it is within bonding distance of the surface. It donates 1 hydrogen bond.", "methods": {"RPA": "Exact exchange and the RPA's correlation on PBEsol's orbitals, with PAW, cutoffs of 570 eV for the orbitals and 200 eV for the response, and the DFT code's own corrections for that cutoff and for the mesh. It takes the whole slab, without spin, in a cell 26 Å high, with a shifted 2×2 mesh, and the free adsorbate in a box. The slab has Fermi–Dirac smearing of 0.1 eV.", "the functionals": "Plane-wave PAW DFT, with a dipole correction and Gaussian smearing of 0.2 eV, extrapolated to none. r²SCAN+rVV10 relaxed the slabs at a cutoff of 570 eV with a shifted 2×2 mesh, and their energies are single points with a shifted 3×3 mesh. rev-vdW-DF2 and vdW-DF2 each relaxed the lowest structure and its references again, with no search of its own (so a looser form may be lower in it) and with the slab scaled to its own lattice, at 510 eV (570 for vdW-DF2). The free adsorbate is in a box, at Γ with 0.01 eV of smearing, relaxed from a conformer that the learned potential OrbMol chose. The DFT code's cutoffs are the middle of a smooth edge, and its single points have its search for lower electronic states. The slab's runs have no spin."}, "known_errors": {"beyond DFT": "This sort of face and adsorbate is unchecked against measurements. In tests of convergence alone, a finer mesh or a higher response cutoff moved the RPA by 0.01 eV (1%) on average.", "the functionals": "This sort of face wasn't checked against measurements. On others r²SCAN+rVV10 mostly bound small adsorbates too strongly, with mean errors of 23% for atoms, radicals and CO on bare metals, 31% for other molecules there and 41% on bare conducting compounds. Against the RPA on its own structures, on Cu, Ru, Mo and TiN, r²SCAN+rVV10 bound molecules more strongly by 0.42 eV on average (44%, in 38 cases), and atoms and radicals by 0.45 eV (12%, in 17). rev-vdW-DF2 did so by 21% and 13%. In 70 random cases, two searches that were at least as thorough as this one differed by over 0.05 eV in five (by up to 1.2 eV, or about 50%), and in a sixth only one of them found a minimum with the molecule whole. So a lower structure is missed in a few per cent or more. In 25 cases, 1.3 to 2 times the area moved the energy by 0.02 eV on average (1%), and 0.19 at most. On ten metallic faces two more held layers moved CO's and O's energies by 0.06 eV on average (2%), and by 0.13 at most."}, "notes": ["The full, ordered layer is an idealised ending."], "adsorption_energy_eV": {"RPA": -0.36, "r²SCAN+rVV10": -0.49, "rev-vdW-DF2": -0.4, "vdW-DF2": -0.36}, "agreement": "All the methods agree on the sign.", "structure": {"about": "In Å, from the slab's nearest atom, with z along the outward normal.", "cell_ang": [[10.347, 0.0, 0.0], [-5.174, 8.961, 0.0], [0.0, 0.0, 31.0]], "adsorbate": ["C 1.38 0.66 2.33", "C 0.58 1.95 2.26", "O -0.68 1.79 1.62", "H 1.64 0.31 1.33", "H 0.79 -0.12 2.82", "H 2.30 0.80 2.89", "H 0.36 2.31 3.27", "H 1.17 2.73 1.75", "H -0.53 1.68 0.67"], "nearest_atoms_of_the_slab": ["H 0.00 0.00 0.00", "H -0.02 3.45 0.01", "H -2.61 1.77 0.03", "H 2.67 1.78 0.03", "N 0.03 0.26 -0.98", "H 2.63 -1.28 0.02", "N 0.03 3.26 -0.98", "N -2.56 1.76 -0.99", "N 2.62 1.76 -0.98", "N 2.62 -1.23 -0.99", "H 2.62 4.75 0.03", "Ti 0.90 1.77 -2.02", "Ti -1.70 0.28 -2.06", "Ti -1.69 3.25 -2.07", "H -2.56 -1.21 0.03", "H 0.04 -2.74 0.03", "H -2.55 4.71 0.03", "N 2.62 4.75 -0.99", "H 5.21 0.26 0.03", "Ti 0.91 -1.23 -2.08", "Ti 3.48 0.27 -2.05"]}, "run_times": ["the RPA on PBEsol's orbitals, in the DFT code, 2 runs (120 to 129 atoms): 188 to 191 s each on one H200.", "the RPA on PBEsol's orbitals, for the free adsorbate, in the DFT code (9 atoms): 27 s on one H100."]}